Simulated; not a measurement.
{"formula": "Ti4C2AsTe", "space_group": "P-6m2", "property": "plasma frequency and Fermi velocity", "method": {"name": "r²SCAN", "program": "The DFT code and BoltzTraP2 26.3.1", "known_error": "In our tests on 28 metals, its plasma frequencies missed the measured ones by 13% in the median and were mostly too high, most of all in the magnets Fe and FeSn, at 1.7 and 2.6 times the measured."}, "notes": ["BoltzTraP2 interpolated the bands from 176 irreducible k-points. The sums over the Fermi surface are at 300 K, without spin–orbit coupling. The plasma frequency is Drude's, unscreened. All electrons are taken to have one mean free path λ, which isn't calculated. Correlations that make electrons heavier are left out."], "structure": {"cell": {"a": 3.284, "c": 12.135}, "sites": [["Ti", "2g", 0, 0, 0.329], ["Ti", "2h", "1/3", "2/3", 0.1481], ["C", "2i", "2/3", "1/3", 0.2406], ["As", "1a", 0, 0, 0], ["Te", "1d", "1/3", "2/3", 0.5]], "relaxed_in": "r²SCAN", "starting_structure": "a calculated one from the Open Quantum Materials Database"}, "values": {"plasma_frequency_eV": 3.24, "rms_fermi_velocity_1e5_m_per_s": 3.65, "resistivity_times_mean_free_path_1e-16_ohm_m2": 17.8, "lowest_plasma_frequency_eV": 2.43, "highest_plasma_frequency_eV": 3.58, "resistivity_times_mean_free_path_along_best_axis_1e-16_ohm_m2": 14.5, "resistivity_times_mean_free_path_along_worst_axis_1e-16_ohm_m2": 33.1}, "ground_state": {"method": "r²SCAN", "program": "dft", "energy_above_hull_meV_per_atom": 84, "magnetic_order": "none"}, "notes_on_the_results": {"notes": ["The plasma frequency is 3.58 eV in the ab plane and 2.43 along c, with a root mean square of 3.24. On their own k-mesh, these sums have 0.43 states per eV and atom at the Fermi level.", "The resistivity times λ is 14.5 × 10⁻¹⁶ Ω m² in the ab plane and 33.1 along c, with a harmonic mean of 17.8."]}, "run_times": {"this_property": ["r²SCAN single point with band energies, 2 runs (8 atoms, 576 k-points): 18 s (bands at 72 k-points) and 26 s (bands at 176 k-points) on 4 vCPUs (AMD EPYC).", "r²SCAN single point with band energies (8 atoms, 576 k-points, bands at 320 k-points): 16 s on 16 vCPUs (AMD EPYC).", "BoltzTraP2, band interpolation and Boltzmann transport, 2 runs (8 atoms, 7 bands): 5 s (176 irreducible k-points) and 6 s (72 irreducible k-points) on 4 vCPUs (AMD EPYC).", "Together these used 7.9 vCPU-minutes."]}}